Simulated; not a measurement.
{"what": "the N 1s and Ga 2p XPS lines at a defect", "defect": "interstitial H", "place": "1.3 Å into the GaN from interface 1, the Ga face, (0001), of GaN under Al₂O₃", "stack": "Al₂O₃ on GaN(0001)", "series": ["XPS lines: interstitial H in a stack of Al₂O₃ on GaN(0001), by its depth at interface 1, the Ga face, (0001), of GaN under Al₂O₃"], "model": "The clean cell has 285 atoms and is 11.5 × 11.5 Å in the plane. It repeats 13 Å of GaN and 11 Å of amorphous Al₂O₃, with no vacuum. The cell is a periodic stack of 13 Å of GaN(0001), at its own r²SCAN lattice in the plane, and 11 Å of amorphous Al₂O₃, of about 3.2 g/cm³. The channel's two faces have 14 Ga–O, 12 N–Al, 3 N–H and 1 Ga–H bonds. The film has just enough oxygen to close every shell. The learned potentials NEP89 and PET-MAD melted the film and cooled it over about 110 ps, with restraints that kept the faces' chosen bonds, the layers and a small dipole, and hindered its crystallising. It was chosen from several such quenches for a clean gap and a weak field in the channel, in r²SCAN. r²SCAN made and undid 24 defects in it, to let it settle, and relaxed its atoms and its period. A real interface has many local structures, and this is only one model. The disorder of so small a cell leaves a built-in field of about 0.9 V/nm in the film, in HSE06, which shifts its levels with depth. The Al₂O₃ has partly ordered, following the crystal, with its O in five planes, so it is no true glass, though its band edges are taken as the glass's.", "method": "XPS binding energies by ΔSCF in VASP 6.6.1, with plane waves to 420 eV and PAW potentials, in the screened hybrid HSE06, the meta-GGA r²SCAN and the GGA PBEsol, each self-consistent. A binding energy is the total energy with one core electron taken from one atom, less the ground state's, with the atoms held. The valence electrons relax about the hole. The hole is spherical and has no spin, and the other core electrons are frozen, so there are no multiplets, spin–orbit splittings, satellites or widths. The structures were relaxed beforehand in our DFT code's HSE06. The runs have the one k-point (¼, ¼, ¼). The electron leaves the cell, and the hole's periodic images are removed by this study's own solution of Komsa and Pasquarello's model, with the layers' calculated optical permittivities. That leaves a lone hole at its nearest interface, with the thick layer on each side going on for ever, and with any layer of under 8.5 Å between them as it is. No layer has free carriers. The defect has the lowest form that a search found near its site, from starts that were built by rule or proposed by learned potentials. It's named as it was built, and its bonds show what it became. Only a few of the added and near atoms have a hole. Most near ones were picked for a bond to an added atom or for the largest change of their potential in our DFT code, so they aren't typical. Each charge has the spin that a search for lower electronic states found in our DFT code, and keeps it with the hole. Of the charges that stayed at the defect, those given are up to three that HSE06 has lowest as the Fermi level crosses the gap of GaN, with the one at its top, and the neutral one of a bare O vacancy. None under −4 was tried, and those over +4 only for some impurities and added protons. The defect's own images are removed by that model too, with static permittivities, and its cell is lined up with the clean stack at the far atoms. The PAW files are Al_GW, Ga_d, H, N and O. VASP's warning from BRMIX comes once, as a charged cell's run starts from neutral atoms' densities, and is harmless there. Where mixing didn't settle, a run went on by direct minimisation, and any error from FEXCP is that first try's.", "known_errors": "Against measurements, this study's HSE06 values (r²SCAN's at metals) were off on average by 0.32 eV (28.4%) in 55 shifts of atoms at interfaces or defects (with the right sign in 50 of the 51 of 0.3 eV or more), 0.33 eV (12.1%) in 16 shifts between layers (with the right sign in 16 of the 16 of 0.3 eV or more) and 0.42 eV (42% of a typical shift of 1 eV) in 38 lines counted from another element's or from a metal's Fermi level. Our marks are 25% with nine right signs in ten for each of the first two groups, and 0.5 eV for the third. By those, the first misses. Without GeO₂'s values, whose miss led us to change Ge's PAW file, the first group was 0.29 eV (26.6%) off, and the first misses. 49 more measured values have no calculated one. A measured peak's assignment to a bonding is itself often inferred, and some were measured on another shell, as Ga's and Ge's 3d. Of the shifts in the first two groups, Ga's 6 were 0.39 eV (55%) off, too small. As a test of the frozen core, HSE06's shifts between gas molecules were set against all-electron ΔSCF in PySCF: N 1s was, on average over 5 shifts, 0.07 eV (2%) off; Ga 2p was, on average over 2 shifts, 0.08 eV (5%) too large. In r²SCAN, a cell of twice the area moved six shifts in three clean stacks by up to 0.04 eV (4% of a shift of 1 eV), and a 4 × 4 mesh of k-points by up to 0.01. A shift between two layers includes this model's interface dipole. Its error can only be judged from the band offsets, which have the functional's own error too. In our DFT code's HSE06 its barrier for holes from GaN into amorphous Al₂O₃, at its (0001) face, is 0.65 eV (60%) under the median of 5 laboratories' measurements, which span 1.4 eV. In our DFT code's HSE06 its barrier for holes from GaN into amorphous Al₂O₃, at its (000-1) face, is 0.56 eV (28%) under one laboratory's measurement. Over this study's defects the size checks average 0.02, 0.03 and 0.07 eV at charges 0, ±1 and ±2 (about 9, 3 and 6% of the initial-state changes), though far-reaching forms have none. At ±3 and ±4, where few have one, the correction for the defect's images averages 0.4 eV (25%). No higher charge has one, so those are the least sure. ", "conventions": "A shift is positive where the binding energy is higher, and counts from a layer's mean line in the clean stack: N 1s and Ga 2p from that of the GaN. A mean line is that of the layer's regular inner atoms, with their mean initial state and the mean screening of up to three of them. A shift's initial-state part is that of the core's Kohn–Sham level in the ground state, and its final-state part is the rest, which comes from how the hole is screened. Each binding energy is calculated as a difference from the same line in a gas, and put on an absolute scale by the measured N 1s at 405.56 eV in NH₃ (as given in Huang, J. Chem. Theory Comput., 20, 7990, 2024). A shift uses no measured value. The valence edge of GaN is its bulk's, at the layer's middle in the clean stack, in each functional's own bands, and a crystal's includes spin–orbit coupling. Its distance from this cell's last filled level is our DFT code's, with r²SCAN's for PBEsol. A measurement from the Fermi level is higher by that level's height over the edge. An IAO charge is an atom's charge in our DFT code's intrinsic atomic orbitals, in HSE06, without the hole. Atoms keep their numbers in the clean stack. A depth counts from the plane that divides two layers, which an interface's own atoms can lie on either side of. Interface 1 is the Ga face, (0001), of GaN under Al₂O₃. Interface 2 is the N face, (000-1), of GaN under Al₂O₃. Added atoms follow the last. A change is an atom's binding energy with the defect, less its own in the clean stack. Places in Å count from the defect's centre, with z across the layers. A size check is what a cell of twice the area, relaxed again, would add to a line's initial-state part, going by the potential at that atom in our DFT code's HSE06. The values don't include it.", "mean_lines_of_the_clean_stack": [{"line": "Ga 2p", "layer": "GaN", "inner_atoms": 45, "of_which_a_hole_counts_in_the_mean": 1, "shift_eV": "the zero", "Ga 2p binding energy from the valence edge of GaN, less that of gaseous GaCl₃ from the vacuum, eV": {"HSE06": -11.11, "r²SCAN": -10.53, "PBEsol": -10.21}, "standard_deviation_of_their_initial_state_shifts_in_PBEsol_eV": 0.05, "slope_of_the_layer's_initial_state_shifts_along_z_in_PBEsol_eV_per_nm": -0.08, "part of the line that is screening by the other layers, in the continuum model, eV": 0.04}, {"line": "N 1s", "layer": "GaN", "inner_atoms": 45, "of_which_a_hole_counts_in_the_mean": 1, "shift_eV": "the zero", "N 1s binding energy from the valence edge of GaN, eV": {"HSE06": 395.28, "r²SCAN": 395.74, "PBEsol": 396.2}, "standard_deviation_of_their_initial_state_shifts_in_PBEsol_eV": 0.04, "slope_of_the_layer's_initial_state_shifts_along_z_in_PBEsol_eV_per_nm": -0.08, "part of the line that is screening by the other layers, in the continuum model, eV": 0.04}], "the_same_atoms_in_the_clean_stack": [{"atom": "N125", "place": "1.5 Å into the GaN from interface 1", "bonds_angstrom": {"Ga143": 1.94, "Ga136": 1.95, "Ga139": 1.961, "Ga110": 1.966}, "iao_charge": -0.85, "N 1s shift, eV": {"HSE06": 0.03, "r²SCAN": 0.02, "PBEsol": 0.02}, "parts_of_PBEsol's_shift_eV": {"initial_state": -0.03, "final_state": 0.05}}, {"atom": "Ga139", "place": "0.8 Å into the GaN from interface 1", "bonds_angstrom": {"N124": 1.945, "N134": 1.949, "O154": 1.952, "N125": 1.961}, "iao_charge": 0.94, "Ga 2p shift, eV": {"HSE06": 0.46, "r²SCAN": 0.43, "PBEsol": 0.39}, "parts_of_PBEsol's_shift_eV": {"initial_state": 0.15, "final_state": 0.24}}, {"atom": "Ga110", "place": "3.4 Å into the GaN from interface 1", "bonds_angstrom": {"N94": 1.945, "N98": 1.951, "N91": 1.953, "N125": 1.966}, "iao_charge": 0.86, "Ga 2p shift, eV": {"HSE06": 0.04, "r²SCAN": 0.03, "PBEsol": 0.04}, "parts_of_PBEsol's_shift_eV": {"initial_state": 0.01, "final_state": 0.03}}], "with_the_defect": [{"charge": "+1", "net_spin_moment_mu_B": 0, "Fermi levels at which our DFT code's HSE06 has it lowest of the charges that stayed at the defect, in eV over the valence edge of GaN where that layer comes nearest, in a gap of 3.21 eV": [0.0, 2.57], "place": "2.2 Å into the GaN from interface 1", "new_bonds_angstrom": {"N125–H286": 1.01}, "broken_bonds_angstrom": {"Ga110–N125": 2.92}, "atoms_with_a_hole": [{"atom": "N125", "which": "bonded to the added H", "place": "1.2 Å into the GaN from interface 1", "bonds_angstrom": {"H286": 1.012, "Ga143": 1.948, "Ga139": 1.961, "Ga136": 1.97}, "iao_charge": -0.79, "N 1s shift, eV": {"HSE06": 1.33, "r²SCAN": 1.31, "PBEsol": 1.14}, "parts_of_PBEsol's_shift_eV": {"initial_state": 0.72, "final_state": 0.42}, "change_eV": {"HSE06": 1.3, "r²SCAN": 1.29, "PBEsol": 1.12}, "parts_of_PBEsol's_change_eV": {"initial_state": 0.75, "final_state": 0.37}, "size_check_eV": 0.02}, {"atom": "Ga139", "which": "2.3 Å from the defect's centre", "place": "0.7 Å into the GaN from interface 1", "bonds_angstrom": {"O154": 1.888, "N134": 1.945, "N124": 1.946, "N125": 1.961}, "iao_charge": 0.96, "Ga 2p shift, eV": {"HSE06": 0.86, "r²SCAN": 0.82, "PBEsol": 0.76}, "parts_of_PBEsol's_shift_eV": {"initial_state": 0.49, "final_state": 0.27}, "change_eV": {"HSE06": 0.4, "r²SCAN": 0.4, "PBEsol": 0.37}, "parts_of_PBEsol's_change_eV": {"initial_state": 0.35, "final_state": 0.02}, "size_check_eV": 0.03}, {"atom": "Ga110", "which": "2.0 Å from the defect's centre", "place": "4.1 Å into the GaN from interface 1", "bonds_angstrom": {"N91": 1.863, "N98": 1.873, "N94": 1.883}, "bond_angles_degrees": [119, 120, 121], "iao_charge": 0.88, "Ga 2p shift, eV": {"HSE06": 1.24, "r²SCAN": 1.19, "PBEsol": 1.12}, "parts_of_PBEsol's_shift_eV": {"initial_state": 1.24, "final_state": -0.12}, "change_eV": {"HSE06": 1.2, "r²SCAN": 1.16, "PBEsol": 1.09}, "parts_of_PBEsol's_change_eV": {"initial_state": 1.23, "final_state": -0.14}, "size_check_eV": 0.03}], "near_atoms_angstrom": {"H286": [0.0, 0.0, 0.0], "N125": [-0.11, 0.25, 0.98], "Ga110": [-0.17, 0.43, -1.94], "Ga139": [-0.63, -1.57, 1.5], "Ga143": [1.66, 0.92, 1.41], "N94": [-0.6, -1.4, -1.98], "Ga136": [-1.48, 1.58, 1.47], "N98": [1.63, 0.94, -2.02], "N124": [0.75, -2.68, 0.69], "N129": [2.91, -0.33, 0.59], "Ga109": [0.74, -2.65, -1.3], "N91": [-1.51, 1.72, -2.01], "N134": [-2.34, -1.96, 0.67], "Ga114": [2.92, -0.35, -1.35], "Ga119": [-2.37, -1.91, -1.29], "N122": [2.01, 2.68, 0.66], "N135": [-3.19, 1.17, 0.63]}, "PBEsol's initial-state changes of the near atoms' lines, with no hole, eV": {"N125 1s": 0.75, "Ga110 2p": 1.23, "Ga139 2p": 0.35, "Ga143 2p": 0.39, "N94 1s": 0.67, "Ga136 2p": 0.45, "N98 1s": 0.62, "N124 1s": 0.34, "N129 1s": 0.35, "Ga109 2p": 0.39, "N91 1s": 0.58, "N134 1s": 0.34, "Ga114 2p": 0.37, "Ga119 2p": 0.38, "N122 1s": 0.35, "N135 1s": 0.34}}, {"charge": "−1", "net_spin_moment_mu_B": 0, "Fermi levels at which our DFT code's HSE06 has it lowest of the charges that stayed at the defect, in eV over the valence edge of GaN where that layer comes nearest, in a gap of 3.21 eV": [2.57, 3.21], "place": "0.1 Å into the amorphous Al₂O₃ from interface 1", "new_bonds_angstrom": {"Ga139–H286": 1.77}, "atoms_with_a_hole": [{"atom": "N125", "which": "2.5 Å from the defect's centre", "place": "1.6 Å into the GaN from interface 1", "bonds_angstrom": {"Ga110": 1.903, "Ga136": 1.908, "Ga143": 1.952, "Ga139": 1.999}, "iao_charge": -0.88, "N 1s shift, eV": {"HSE06": -0.95, "r²SCAN": -0.92, "PBEsol": -0.88}, "parts_of_PBEsol's_shift_eV": {"initial_state": -0.92, "final_state": 0.04}, "change_eV": {"HSE06": -0.98, "r²SCAN": -0.95, "PBEsol": -0.9}, "parts_of_PBEsol's_change_eV": {"initial_state": -0.9, "final_state": 0.0}, "size_check_eV": 0.01}, {"atom": "Ga139", "which": "bonded to the added H", "place": "0.7 Å into the GaN from interface 1", "bonds_angstrom": {"H286": 1.768, "N124": 1.976, "N125": 1.999, "O154": 2.035, "N134": 2.086}, "iao_charge": 0.86, "Ga 2p shift, eV": {"HSE06": -0.37, "r²SCAN": -0.4, "PBEsol": -0.42}, "parts_of_PBEsol's_shift_eV": {"initial_state": -0.58, "final_state": 0.16}, "change_eV": {"HSE06": -0.83, "r²SCAN": -0.82, "PBEsol": -0.81}, "parts_of_PBEsol's_change_eV": {"initial_state": -0.73, "final_state": -0.08}, "size_check_eV": -0.01}, {"atom": "Ga110", "which": "4.0 Å from the defect's centre", "place": "3.5 Å into the GaN from interface 1", "bonds_angstrom": {"N125": 1.903, "N94": 1.952, "N98": 1.954, "N91": 1.957}, "iao_charge": 0.85, "Ga 2p shift, eV": {"HSE06": -0.54, "r²SCAN": -0.53, "PBEsol": -0.5}, "parts_of_PBEsol's_shift_eV": {"initial_state": -0.5, "final_state": 0.0}, "change_eV": {"HSE06": -0.58, "r²SCAN": -0.56, "PBEsol": -0.53}, "parts_of_PBEsol's_change_eV": {"initial_state": -0.51, "final_state": -0.02}, "size_check_eV": -0.01}], "near_atoms_angstrom": {"H286": [0.0, 0.0, 0.0], "Ga139": [-1.49, -0.5, -0.81], "Ga143": [0.47, 1.68, -0.88], "Ga142": [1.4, -1.19, -1.02], "O154": [-1.92, -1.02, 1.11], "O158": [0.55, 2.16, 1.0], "N125": [-1.27, 1.28, -1.68], "O157": [1.92, -1.37, 0.75], "N124": [-0.33, -1.85, -1.66], "N129": [1.86, 0.56, -1.71], "O151": [-2.25, 1.87, 0.91], "Al276": [-1.22, -2.46, 1.81], "Al230": [-0.9, 2.35, 2.15], "Al228": [2.17, 2.04, 1.77], "O197": [-1.31, 0.86, 3.1], "Al275": [-2.93, 0.39, 1.89], "O162": [3.32, 1.15, 0.71], "Ga110": [-1.24, 1.28, -3.58]}, "PBEsol's initial-state changes of the near atoms' lines, with no hole, eV": {"Ga139 2p": -0.73, "Ga143 2p": -0.57, "Ga142 2p": -0.55, "O154 1s": -0.73, "O158 1s": -0.48, "N125 1s": -0.9, "O157 1s": -0.51, "N124 1s": -0.73, "N129 1s": -0.58, "O151 1s": -0.28, "Al276 2p": -0.46, "Al230 2p": -0.32, "Al228 2p": -0.34, "O197 1s": -0.3, "Al275 2p": -0.33, "O162 1s": -0.21}}], "agreement_of_the_functionals_on_the_changes": {"margin": 0.1, "all methods": {"on_each_atom's_sign": {"agree": 6, "disagree": 0}, "on_each_pair's_order": {"agree": 13, "disagree": 0, "too_close_to_tell": 2}}, "r²SCAN against HSE06": {"on_each_atom's_sign": {"agree": 6, "disagree": 0}, "on_each_pair's_order": {"agree": 14, "disagree": 0, "too_close_to_tell": 1}, "mean_difference": 0.00167, "mean_absolute_difference_as_percent_of_the_mean_size": 2.1, "mean_absolute_difference_in_changes_between_atoms_as_percent_of_their_mean_size": 2.4}, "PBEsol against HSE06": {"on_each_atom's_sign": {"agree": 6, "disagree": 0}, "on_each_pair's_order": {"agree": 13, "disagree": 0, "too_close_to_tell": 2}, "mean_difference": -0.0283, "mean_absolute_difference_as_percent_of_the_mean_size": 8.9, "mean_absolute_difference_in_changes_between_atoms_as_percent_of_their_mean_size": 9.9}}, "median minutes for one hole on 32 CPUs, with each functional starting from the last one's orbitals": {"PBEsol": 5.6, "r²SCAN": 6.8, "HSE06": 46.8}, "run_times": ["single points of the ground state in VASP, in PBEsol, then r²SCAN, then HSE06, 3 runs (285 to 286 atoms): 4,113 to 5,110 s each on 32 vCPUs (AMD EPYC).", "single points with a core hole in VASP, in PBEsol, then r²SCAN, then HSE06, 11 runs (285 to 286 atoms): 2,526 to 5,546 s each on 32 vCPUs (AMD EPYC, Intel Xeon)."]}